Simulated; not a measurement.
{"material": "amorphous La oxynitride with 13% N", "nominal_atomic_percent": {"La": 41.52, "N": 7.6, "O": 50.88}, "how_its_cells_were_made": "The learned potential PET-MAD-S 1.6 cooled 6 melts of about 100 atoms (starting temperature 3800 to 4100 K) at 83 to 250 K/ps, with its pressure corrected to DFT's, to 45% of their starting temperature, and then to 300 K in a few ps. VASP, in r²SCAN+rVV10 without spin, then relaxed each glass's atoms and volume at 0 K. Springs kept the hot anions from pairing. So fast a quench leaves more disorder than a real glass has, and the composition may really crystallise or unmix.", "cell": "Number 2 of 6. One cell's values scatter about the glass's.", "atoms_in_the_cell": {"La": 41, "N": 7, "O": 51}, "structure": {"method": "A learned potential's quench, last relaxed in r²SCAN+rVV10 by our DFT code.", "cubic_cell_side_angstrom": 12.0, "positions_angstrom": {"La": [[2.42, 7.41, 10.6], [2.91, 6.94, 4.15], [2.96, 0.28, 11.5], [10.94, 3.84, 7.52], [0.62, 11.14, 2.01], [7.95, 6.32, 9.12], [6.36, 11.63, 4.15], [11.23, 6.22, 10.5], [2.7, 4.62, 0.97], [8.85, 11.78, 1.25], [3.9, 0.78, 7.27], [0.05, 0.86, 5.73], [1.98, 3.64, 9.65], [8.78, 4.65, 0.85], [9.03, 2.15, 4.07], [8.57, 8.36, 0.32], [0.85, 7.26, 6.97], [0.04, 0.81, 9.13], [3.3, 1.69, 3.32], [2.52, 10.03, 8.49], [11.52, 2.14, 0.55], [4.48, 6.03, 8.06], [11.4, 9.85, 10.86], [8.71, 2.53, 9.97], [5.75, 4.75, 3.91], [2.6, 3.86, 6.19], [11.85, 7.54, 1.97], [8.54, 0.15, 7.36], [5.9, 1.98, 0.99], [9.18, 6.22, 5.17], [5.59, 6.15, 0.4], [3.88, 9.26, 1.42], [10.08, 9.94, 4.28], [2.66, 10.28, 4.84], [5.85, 8.97, 6.6], [9.98, 8.92, 7.87], [6.88, 8.05, 3.22], [0.2, 4.02, 3.59], [6.43, 3.08, 6.66], [5.86, 10.42, 10.31], [5.3, 3.07, 10.0]], "N": [[0.36, 0.02, 11.54], [3.65, 9.84, 10.93], [2.92, 8.48, 6.56], [0.65, 8.57, 8.99], [7.25, 1.13, 2.58], [3.04, 11.67, 1.94], [10.0, 1.89, 8.09]], "O": [[10.5, 10.98, 8.75], [10.7, 9.7, 1.38], [3.4, 7.11, 0.57], [7.27, 1.15, 5.66], [4.03, 3.21, 8.03], [8.01, 10.22, 3.07], [6.15, 8.48, 0.93], [7.56, 6.55, 11.36], [9.44, 4.69, 10.13], [0.97, 2.62, 7.56], [7.86, 4.1, 5.03], [1.29, 5.29, 11.2], [4.56, 2.84, 5.15], [10.75, 0.65, 2.35], [6.51, 4.68, 8.43], [10.3, 6.41, 0.57], [6.79, 3.7, 11.71], [1.87, 8.83, 2.9], [1.58, 2.3, 4.67], [4.27, 5.58, 5.7], [2.54, 0.58, 9.2], [9.93, 6.22, 7.55], [4.14, 0.06, 5.02], [8.1, 9.85, 6.68], [5.13, 9.38, 4.18], [0.52, 8.03, 11.84], [4.24, 5.37, 10.35], [7.25, 5.68, 2.21], [10.84, 3.15, 5.34], [9.86, 0.08, 5.36], [9.51, 7.63, 3.39], [5.45, 0.55, 11.17], [4.75, 6.6, 2.91], [6.02, 7.75, 8.54], [10.2, 3.69, 2.44], [1.15, 5.5, 5.32], [9.68, 8.07, 10.14], [1.88, 11.58, 6.75], [2.03, 5.58, 8.24], [8.11, 10.42, 11.43], [9.2, 1.89, 0.08], [4.55, 3.54, 2.19], [5.0, 10.78, 8.0], [3.36, 2.74, 11.39], [1.39, 5.82, 2.56], [0.38, 11.01, 4.32], [1.42, 2.89, 1.88], [7.15, 7.12, 5.37], [10.93, 8.4, 5.84], [6.84, 1.71, 8.56], [11.81, 2.85, 10.28]]}}, "density": {"method": "The volume that VASP's r²SCAN+rVV10 gave after the learned potential's quench.", "known_error": "It was 4% from the measured density (root mean square) in 45 oxide glasses and dense films.", "g_per_cm3": 6.35}, "thermal_conductivity": {"method": "Calculated by the harmonic theory of Allen and Feldman, in r²SCAN+rVV10 without spin, by our plane-wave PAW DFT code. That relaxed the cell's atoms again at its volume, to 0.003 eV/Å, and found its force constants by perturbation theory, at 500 eV and Γ. They were interpolated to 4×4×4 wavevectors, with the long-ranged forces of the Born charges. A mode's diffusivity sums its couplings to the others by the heat flux, and we gave that sum's delta function a Gaussian's standard deviation of 0.74 meV, which is four spacings of the lower half of the modes. The modes have Bose–Einstein statistics, and the structure is frozen at every temperature. Anharmonicity, the long free paths of sound waves, any electrons' heat and a film's interfaces are left out.", "known_error": "It usually reads low, and it failed its check on films. For about 55 bulk oxide glasses at room temperature, it gave a median 0.8 of the measured value, and 0.65 to 1.1 for eight in ten. About a quarter of those were measured as diffusivities, which we multiplied by our own heat capacities. For 19 oxide and nitride films the median was 0.8 too, but that range was 0.5 to 1.6, and it predicted the changes between one laboratory's films no better than assuming none. In–Zn and In–Ga–Zn oxides read 0.45 to 0.75, and no oxide of Hf or Zr could be checked. Other temperatures are nearly unchecked, and the cold values can be much lower still, as Si₃N₄'s was at 100 K.", "at_300_k_w_per_m_k": 0.732, "along_x_y_and_z_at_300_k_w_per_m_k": [0.69, 0.733, 0.774], "by_temperature_w_per_m_k": {"100 K": 0.455, "150 K": 0.58, "200 K": 0.655, "250 K": 0.702, "300 K": 0.732, "400 K": 0.766, "500 K": 0.784, "600 K": 0.794}}, "dielectric_response": {"method": "Perturbation theory in r²SCAN+rVV10 by our DFT code, on a shifted 2×2×2 mesh, with the ions' part from the harmonic modes at Γ. One soft mode can dominate that part in a cell.", "known_error": "These weren't themselves checked against measurements. In 356 oxide cells both constants were a median 2% above those of a method in VASP, whose static constant erred by about 25% against measured oxides. That one was 1.6 to 1.8 times too high for five of nine films with much La or Zr, and only 0.4 to 0.6 of the four highest measured constants, those of Nb₂O₅, SrTa₂O₆, LaLuO₃ and a bismuth borate.", "electronic_dielectric_constant": 4.89, "static_dielectric_constant": 30.9, "mean_born_charges_e": {"La": 4.03, "N": -3.42, "O": -2.77}}, "notes_on_the_results": {"remarks": ["1 of the 6 melts showed Bragg peaks at first, and ended amorphous only when cooled again, faster."]}, "run_times": ["r²SCAN+rVV10 relaxation, perturbation theory with a field and Allen–Feldman sums in our DFT code (99 atoms): 804 s on 16 vCPUs (AMD EPYC)."]}